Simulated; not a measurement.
{"formula": "MgHfRhIn", "space_group": "P4mm", "property": "surface energy and work function", "of": {"face": "(1 0 0)", "termination": "half a plane of RhIn, with MgHf at 1.58 Å beneath it as cut"}, "method": {"name": "r²SCAN on a slab", "program": "dft", "known_error": "In our r²SCAN tests, work functions were 0.2 eV too low on average and up to 0.7 (37 faces of 16 crystals), and five elements' mean surface energies within 21% of measurement; compounds' are untested."}, "notes": ["The surface stress is rough: in our test on one face of a metal, it went from 0.8 to 1.9 N/m with the mesh and the thickness.", "The cut leaves half of one plane on each side, and a face that ends in a whole plane can have very different values.", "The cut breaks 8.4 Hf–In (3.13 Å), 8.4 Hf–Rh (2.73 Å), 8.4 Mg–In (3.10 Å), 8.4 Mg–Rh (2.76 Å), 4.2 Hf–Hf (3.17 Å), 4.2 In–In (3.17 Å), 4.2 Mg–Mg (3.17 Å) and 4.2 Rh–Rh (3.17 Å) bonds per nm², for the two new faces together.", "The slab is bare and stoichiometric. A learned potential (PET-OMat) chose its cut and starting positions, from which r²SCAN relaxed it. A reconstruction may have been missed, and no other thickness was tried.", "The values leave out spin–orbit coupling."], "caution": "Some of these results are doubtful; see the notes after them.", "values": {"surface_energy_J_per_m2": 1.57, "work_function_eV": 3.84, "tensile_surface_stress_averaged_over_directions_N_per_m": 0.3, "outer_atoms_move_out_from_slab_middle_A": {"Rh": -0.28, "In": 0.0}}, "structure": {"cell": {"a": 3.168, "c": 7.517}, "sites": [["Mg", "1a", 0, 0, 0], ["Hf", "1a", 0, 0, 0.4238], ["Rh", "1b", 0.5, 0.5, 0.2152], ["In", "1b", 0.5, 0.5, 0.7149]], "relaxed_in": "r²SCAN", "starting_structure": "a calculated one from the Alexandria database", "slab": {"atoms": 32, "thickness_A": 12.7, "surface_cell": {"a": 3.17, "b": 15.03, "gamma": 90.0}}}, "ground_state": {"method": "r²SCAN", "program": "dft", "energy_above_hull_meV_per_atom": 45, "magnetic_order": "ferromagnetic", "kind_of_order_is_decided_in_this_method": false}, "notes_on_the_results": {"notes": ["The slab loses the crystal's weak moments, of up to 0.09 μB, so its energy is counted from the crystal without them. A run can lose moments even where they would lower its energy, so a slab with moments may be lower.", "Another cut of this face gives 1.7 J/m², as the mean of its two sides.", "Another cut of this face gives 1.64 J/m².", "The remaining notes are on the crystal's structure and ground state.", "The magnetic order is undecided, since the lowest states are too close to rank with confidence. DFT often gives a metal weak moments that the real one lacks, so this one's may not be real."]}, "run_times": {"this_property": ["The learned potential PET-OMat, first guess at the structure, which DFT may not use (4 atoms): 8 s on 4 vCPUs (Intel Xeon).", "The learned potential PET-OMat, screening and relaxations of candidate slabs, 3 runs (at most 96 atoms): from 24 s (1 face) to 90 s (14 faces) on 16 vCPUs, summing to 2.4 min.", "r²SCAN relaxation in a fixed cell, 9 runs (spin-polarised, cell with vacuum): from 62 s (8 atoms, 144 k-points, 4 steps) to 7.0 min (32 atoms, 36 k-points, 6 steps) on 16 vCPUs, summing to 28 min.", "r²SCAN single point, 6 runs: from 80 s (4 atoms, 2,916 k-points, spin-polarised) to 3.9 min (4 atoms, 2,898 k-points, spin-polarised) on 4 vCPUs (Intel Xeon), summing to 14 min.", "r²SCAN single point, 6 runs: from 38 s (16 atoms, 126 k-points, cell with vacuum) to 5.5 min (32 atoms, 72 k-points, spin-polarised, cell with vacuum) on 16 vCPUs (Intel Xeon), summing to 14 min.", "Together these used 13 vCPU-hours.", "These runs were for 6 cuts of its faces together."]}}